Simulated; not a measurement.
{"formula": "VMo5Cr4", "space_group": "P4/mmm", "property": "plasma frequency and Fermi velocity", "method": {"name": "r²SCAN", "program": "The DFT code and BoltzTraP2 26.3.1", "known_error": "In our tests on 28 metals, its plasma frequencies missed the measured ones by 13% in the median and were mostly too high, most of all in the magnets Fe and FeSn, at 1.7 and 2.6 times the measured."}, "notes": ["BoltzTraP2 interpolated the bands from 6262 irreducible k-points. The sums over the Fermi surface are at 300 K, without spin–orbit coupling. The plasma frequency is Drude's, unscreened. All electrons are taken to have one mean free path λ, which isn't calculated. Correlations that make electrons heavier are left out.", "These are the figures of the magnetic order that is given, and can change much with that order.", "The remaining notes are on the crystal's structure and ground state.", "r²SCAN puts the magnetic metals Cr, Fe and Co too low in energy beside many of their compounds, so one that has been made can seem unstable, most of all where that element is among its competing phases."], "caution": "The crystal's structure or ground state is in some doubt; see the notes after the results.", "structure": {"cell": {"a": 3.019, "c": 15.103}, "sites": [["V", "1a", 0, 0, 0], ["Mo", "1d", 0.5, 0.5, 0.5], ["Mo", "2h", 0.5, 0.5, 0.1022], ["Mo", "2h", 0.5, 0.5, 0.3011], ["Cr", "2g", 0, 0, 0.2017], ["Cr", "2g", 0, 0, 0.4005]], "relaxed_in": "r²SCAN", "starting_structure": "a calculated one from the Alexandria database"}, "values": {"plasma_frequency_eV": 5.62, "rms_fermi_velocity_1e5_m_per_s": 5.9, "resistivity_times_mean_free_path_1e-16_ohm_m2": 10.3, "lowest_plasma_frequency_eV": 5.21, "highest_plasma_frequency_eV": 5.81, "resistivity_times_mean_free_path_along_best_axis_1e-16_ohm_m2": 9.64, "resistivity_times_mean_free_path_along_worst_axis_1e-16_ohm_m2": 11.8, "spin_polarisation_of_current_percent": -31}, "ground_state": {"method": "r²SCAN", "program": "dft", "energy_above_hull_meV_per_atom": 161, "magnetic_order": "ferrimagnetic", "kind_of_order_is_decided_in_this_method": false}, "notes_on_the_results": {"notes": ["The plasma frequency is 5.81 eV in the ab plane and 5.21 along c, with a root mean square of 5.62.", "The resistivity times λ is 9.64 × 10⁻¹⁶ Ω m² in the ab plane and 11.8 along c, with a harmonic mean of 10.3.", "The mean plasma frequency is 3.30 eV for the majority spin and 4.54 eV for the minority spin, which add in squares. In these sums the two spins have 0.24 and 0.24 states per eV and atom, with root-mean-square velocities of 4.92 and 6.73 × 10⁵ m/s. With one relaxation time, the current's spin polarisation is 31%, in favour of the minority spin.", "The remaining notes are on the crystal's structure and ground state.", "The magnetic order is undecided, since the lowest states are too close to rank with confidence. DFT often gives a metal weak moments that the real one lacks, so this one's may not be real."]}, "run_times": {"this_property": ["r²SCAN single point with band energies, 26 runs (10 atoms, 676 k-points, spin-polarised): from 16 s (bands at 70 k-points) to 35 s (bands at 569 k-points) on 16 vCPUs (AMD EPYC), summing to 12 min.", "BoltzTraP2, band interpolation and Boltzmann transport, 5 runs (10 atoms, 22 bands): from 11 s (70 irreducible k-points) to 59 s (2,480 irreducible k-points) on 4 vCPUs (AMD EPYC), summing to 1.9 min.", "BoltzTraP2, band interpolation and Boltzmann transport (10 atoms, 22 bands, 6,262 irreducible k-points): 3.4 min on 32 vCPUs (AMD EPYC).", "Together these used 5.2 vCPU-hours."]}}